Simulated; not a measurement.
{"series": "added X (3.9 per nm², or 1/2 for each (1×1) cell of the unreconstructed face), on bare Si(111), with adatoms and rest atoms (2×2)", "what_changes": "the halogen X", "about": "These values are gathered from the members' own records, and the series may have further members that aren't given here. A pair of members is compared in the methods that have both. The methods disagree on it if two put it in opposite orders, each by more than any stated margin, and it's otherwise too close to tell if one is within that margin. Signs are counted likewise. A percentage is null where the mean size is within the margin. Agreement between methods doesn't show that they're right.", "quantities": [{"quantity": "the mean energy of 1/2 X₂(g) → X(surface), in eV", "methods_and_checks": ["r²SCAN+rVV10, on the lowest structures that a search on learned potentials and DFT's relaxations found. A mean or a change counts from the starting surface. RPBE, rev-vdW-DF2 and HSE06 are single points on the r²SCAN+rVV10 structures and lattice, and of those only rev-vdW-DF2 has dispersion. The cell keeps the untreated lattice, so a modified layer can be strained. Energies have no zero-point, thermal or spin–orbit terms, and none is a barrier. Against measurements, r²SCAN+rVV10 overbound atoms on metals by a mean 12% of their bonds (28% for halogens), where RPBE erred by 5%, and its shifts of levels were off by 38%. Both missed our marks. No binding energy was checked on a semiconductor."], "members": [{"member": "F", "note": "Back bonds broken in the cell: 6. Added atoms that lie beneath a neighbour: 0. Atoms other than H, N, O, S and halogens that lie over 1.2 Å from the starting places that they best match: 2 Si (up to 3.8 Å). New bonds among the surface's own atoms: 4 Si–Si.", "r²SCAN+rVV10": -4.93, "RPBE": -4.48, "rev-vdW-DF2": -4.65, "HSE06": -4.91}, {"member": "Cl", "note": "Back bonds broken in the cell: 6. Added atoms that lie beneath a neighbour: 0. Atoms other than H, N, O, S and halogens that lie over 1.2 Å from the starting places that they best match: 2 Si (up to 3.8 Å). New bonds among the surface's own atoms: 4 Si–Si.", "r²SCAN+rVV10": -2.85, "RPBE": -2.44, "rev-vdW-DF2": -2.62, "HSE06": -2.76}, {"member": "Br", "note": "Back bonds broken in the cell: 6. Added atoms that lie beneath a neighbour: 0. Atoms other than H, N, O, S and halogens that lie over 1.2 Å from the starting places that they best match: 2 Si (up to 3.8 Å). New bonds among the surface's own atoms: 4 Si–Si.", "r²SCAN+rVV10": -2.48, "RPBE": -2.05, "rev-vdW-DF2": -2.26, "HSE06": -2.37}, {"member": "I", "note": "Back bonds broken in the cell: 6. Added atoms that lie beneath a neighbour: 0. Atoms other than H, N, O, S and halogens that lie over 1.2 Å from the starting places that they best match: 2 Si (up to 3.8 Å). New bonds among the surface's own atoms: 4 Si–Si.", "r²SCAN+rVV10": -2.03, "RPBE": -1.58, "rev-vdW-DF2": -1.86, "HSE06": -1.9}], "agreement": {"margin": 0.03, "all methods": {"on_each_member's_sign": {"agree": 4, "disagree": 0}, "on_each_pair's_order": {"agree": 6, "disagree": 0}}, "RPBE against r²SCAN+rVV10": {"on_each_member's_sign": {"agree": 4, "disagree": 0}, "on_each_pair's_order": {"agree": 6, "disagree": 0}, "mean_difference": 0.435, "mean_absolute_difference_as_percent_of_the_mean_size": 14.2, "mean_absolute_difference_in_changes_between_members_as_percent_of_their_mean_size": 1.5}, "rev-vdW-DF2 against r²SCAN+rVV10": {"on_each_member's_sign": {"agree": 4, "disagree": 0}, "on_each_pair's_order": {"agree": 6, "disagree": 0}, "mean_difference": 0.225, "mean_absolute_difference_as_percent_of_the_mean_size": 7.3, "mean_absolute_difference_in_changes_between_members_as_percent_of_their_mean_size": 3.7}, "HSE06 against r²SCAN+rVV10": {"on_each_member's_sign": {"agree": 4, "disagree": 0}, "on_each_pair's_order": {"agree": 6, "disagree": 0}, "mean_difference": 0.0875, "mean_absolute_difference_as_percent_of_the_mean_size": 2.8, "mean_absolute_difference_in_changes_between_members_as_percent_of_their_mean_size": 3.9}}}, {"quantity": "the rise of the vacuum level over the slab's inside, in eV", "methods_and_checks": ["r²SCAN+rVV10, on the lowest structures that a search on learned potentials and DFT's relaxations found. A mean or a change counts from the starting surface. RPBE, rev-vdW-DF2 and HSE06 are single points on the r²SCAN+rVV10 structures and lattice, and of those only rev-vdW-DF2 has dispersion. The cell keeps the untreated lattice, so a modified layer can be strained. Energies have no zero-point, thermal or spin–orbit terms, and none is a barrier. Against measurements, r²SCAN+rVV10 overbound atoms on metals by a mean 12% of their bonds (28% for halogens), where RPBE erred by 5%, and its shifts of levels were off by 38%. Both missed our marks. No binding energy was checked on a semiconductor. A rebuilt layer's shift of levels depends on the structure that its search ended in, which all the methods share. In 76 such layers a second search moved it by a mean 22% (0.24 eV) in r²SCAN+rVV10, and by up to 2 eV, with a change of sign. It moved 78 plain overlayers' shifts by a mean 4%, and seven of those by 0.05 to 0.5 eV."], "members": [{"member": "F", "r²SCAN+rVV10": 0.66, "RPBE": 0.66, "rev-vdW-DF2": 0.7, "HSE06": 0.78}, {"member": "Cl", "r²SCAN+rVV10": 0.46, "RPBE": 0.49, "rev-vdW-DF2": 0.5, "HSE06": 0.58}, {"member": "Br", "r²SCAN+rVV10": 0.39, "RPBE": 0.4, "rev-vdW-DF2": 0.41, "HSE06": 0.5}, {"member": "I", "r²SCAN+rVV10": 0.24, "RPBE": 0.25, "rev-vdW-DF2": 0.26, "HSE06": 0.34}], "agreement": {"margin": 0.03, "all methods": {"on_each_member's_sign": {"agree": 4, "disagree": 0}, "on_each_pair's_order": {"agree": 6, "disagree": 0}}, "RPBE against r²SCAN+rVV10": {"on_each_member's_sign": {"agree": 4, "disagree": 0}, "on_each_pair's_order": {"agree": 6, "disagree": 0}, "mean_difference": 0.0125, "mean_absolute_difference_as_percent_of_the_mean_size": 2.9, "mean_absolute_difference_in_changes_between_members_as_percent_of_their_mean_size": 6.8}, "rev-vdW-DF2 against r²SCAN+rVV10": {"on_each_member's_sign": {"agree": 4, "disagree": 0}, "on_each_pair's_order": {"agree": 6, "disagree": 0}, "mean_difference": 0.03, "mean_absolute_difference_as_percent_of_the_mean_size": 6.9, "mean_absolute_difference_in_changes_between_members_as_percent_of_their_mean_size": 6.0}, "HSE06 against r²SCAN+rVV10": {"on_each_member's_sign": {"agree": 4, "disagree": 0}, "on_each_pair's_order": {"agree": 6, "disagree": 0}, "mean_difference": 0.112, "mean_absolute_difference_as_percent_of_the_mean_size": 25.7, "mean_absolute_difference_in_changes_between_members_as_percent_of_their_mean_size": 5.3}}}, {"quantity": "the energy to take off SiX(g), in eV", "methods_and_checks": ["r²SCAN+rVV10. Each value is one local removal from the lowest structure that a search found, with ligands from within 5 Å. What stays behind was only relaxed, so a value is an upper bound, and can jump by several eV between members with the atom that was within reach and how well its hole heals. All the methods share those structures, so their agreement doesn't make such a jump a trend in etching. None has been checked against a measurement. RPBE, rev-vdW-DF2 and HSE06 are single points on the r²SCAN+rVV10 structures and lattice, and of those only rev-vdW-DF2 has dispersion. The cell keeps the untreated lattice, so a modified layer can be strained. Energies have no zero-point, thermal or spin–orbit terms, and none is a barrier."], "members": [{"member": "F", "note": "Bonds cut: 3 Si–Si. It had 1 of its 1 ligand already.", "r²SCAN+rVV10": 4.72, "RPBE": 4.32, "rev-vdW-DF2": 4.64, "HSE06": 4.62}, {"member": "Cl", "note": "Bonds cut: 3 Si–Si. It had 1 of its 1 ligand already.", "r²SCAN+rVV10": 4.67, "RPBE": 4.24, "rev-vdW-DF2": 4.63, "HSE06": 4.54}, {"member": "Br", "note": "Bonds cut: 3 Si–Si. It had 1 of its 1 ligand already.", "r²SCAN+rVV10": 4.68, "RPBE": 4.22, "rev-vdW-DF2": 4.65, "HSE06": 4.53}, {"member": "I", "note": "Bonds cut: 3 Si–Si. It had 1 of its 1 ligand already.", "r²SCAN+rVV10": 4.71, "RPBE": 4.16, "rev-vdW-DF2": 4.68, "HSE06": 4.51}], "agreement": {"margin": 0.03, "all methods": {"on_each_member's_sign": {"agree": 4, "disagree": 0}, "on_each_pair's_order": {"agree": 0, "disagree": 2, "too_close_to_tell": 4}}, "RPBE against r²SCAN+rVV10": {"on_each_member's_sign": {"agree": 4, "disagree": 0}, "on_each_pair's_order": {"agree": 2, "disagree": 1, "too_close_to_tell": 3}, "mean_difference": -0.46, "mean_absolute_difference_as_percent_of_the_mean_size": 9.8, "mean_absolute_difference_in_changes_between_members_as_percent_of_their_mean_size": null}, "rev-vdW-DF2 against r²SCAN+rVV10": {"on_each_member's_sign": {"agree": 4, "disagree": 0}, "on_each_pair's_order": {"agree": 1, "disagree": 0, "too_close_to_tell": 5}, "mean_difference": -0.045, "mean_absolute_difference_as_percent_of_the_mean_size": 1.0, "mean_absolute_difference_in_changes_between_members_as_percent_of_their_mean_size": null}, "HSE06 against r²SCAN+rVV10": {"on_each_member's_sign": {"agree": 4, "disagree": 0}, "on_each_pair's_order": {"agree": 2, "disagree": 0, "too_close_to_tell": 4}, "mean_difference": -0.145, "mean_absolute_difference_as_percent_of_the_mean_size": 3.1, "mean_absolute_difference_in_changes_between_members_as_percent_of_their_mean_size": null}}}, {"quantity": "the energy to take off SiX₂(g), in eV", "methods_and_checks": ["r²SCAN+rVV10. Each value is one local removal from the lowest structure that a search found, with ligands from within 5 Å. What stays behind was only relaxed, so a value is an upper bound, and can jump by several eV between members with the atom that was within reach and how well its hole heals. All the methods share those structures, so their agreement doesn't make such a jump a trend in etching. None has been checked against a measurement. RPBE, rev-vdW-DF2 and HSE06 are single points on the r²SCAN+rVV10 structures and lattice, and of those only rev-vdW-DF2 has dispersion. The cell keeps the untreated lattice, so a modified layer can be strained. Energies have no zero-point, thermal or spin–orbit terms, and none is a barrier."], "members": [{"member": "F", "note": "Bonds cut: 3 Si–Si and 1 Si–F. It had 1 of its 2 ligands, and took 1 from other atoms.", "r²SCAN+rVV10": 3.87, "RPBE": 3.44, "rev-vdW-DF2": 3.77, "HSE06": 3.77}, {"member": "Cl", "note": "Bonds cut: 3 Si–Si and 1 Si–Cl. It had 1 of its 2 ligands, and took 1 from other atoms.", "r²SCAN+rVV10": 4.39, "RPBE": 3.74, "rev-vdW-DF2": 4.33, "HSE06": 4.17}, {"member": "Br", "note": "Bonds cut: 3 Si–Si and 1 Si–Br. It had 1 of its 2 ligands, and took 1 from other atoms.", "r²SCAN+rVV10": 4.49, "RPBE": 3.76, "rev-vdW-DF2": 4.43, "HSE06": 4.23}, {"member": "I", "note": "Bonds cut: 3 Si–Si and 1 Si–I. It had 1 of its 2 ligands, and took 1 from other atoms.", "r²SCAN+rVV10": 4.67, "RPBE": 3.76, "rev-vdW-DF2": 4.62, "HSE06": 4.32}], "agreement": {"margin": 0.03, "all methods": {"on_each_member's_sign": {"agree": 4, "disagree": 0}, "on_each_pair's_order": {"agree": 3, "disagree": 0, "too_close_to_tell": 3}}, "RPBE against r²SCAN+rVV10": {"on_each_member's_sign": {"agree": 4, "disagree": 0}, "on_each_pair's_order": {"agree": 3, "disagree": 0, "too_close_to_tell": 3}, "mean_difference": -0.68, "mean_absolute_difference_as_percent_of_the_mean_size": 15.6, "mean_absolute_difference_in_changes_between_members_as_percent_of_their_mean_size": 60.8}, "rev-vdW-DF2 against r²SCAN+rVV10": {"on_each_member's_sign": {"agree": 4, "disagree": 0}, "on_each_pair's_order": {"agree": 6, "disagree": 0}, "mean_difference": -0.0675, "mean_absolute_difference_as_percent_of_the_mean_size": 1.5, "mean_absolute_difference_in_changes_between_members_as_percent_of_their_mean_size": 6.0}, "HSE06 against r²SCAN+rVV10": {"on_each_member's_sign": {"agree": 4, "disagree": 0}, "on_each_pair's_order": {"agree": 6, "disagree": 0}, "mean_difference": -0.232, "mean_absolute_difference_as_percent_of_the_mean_size": 5.3, "mean_absolute_difference_in_changes_between_members_as_percent_of_their_mean_size": 31.6}}}]}